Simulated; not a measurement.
{"formula": "Cs4La3CeS8", "space_group": "R-3m", "property": "orbital make-up of the electronic states", "method": {"name": "r²SCAN+rVV10, with Löwdin's projections of the states", "program": "our DFT code", "known_error": "In our tests on 61 crystals, our DFT code and VASP agreed within 0.05 eV on a centre and 1 point on a share nine times in ten, but another choice of orbitals often changes a share by 10 to 60% of itself, and typically moves a centre by 0.1 eV, or by 0.3 for an early metal's d and 0.7 for a metal's p."}, "notes": ["Our DFT code projects the states on free atoms' orbitals, made orthogonal by Löwdin's method, and our own script averages over energy, so counts and shares are approximate.", "A shell's centre is the mean energy of the middle 80% of its filled states, over all its element's atoms, and its marks are the means around their 10% and 90% points. Its count includes its share of the bonds, so a formally empty shell has one too.", "Energies are from the valence-band top, and states are counted down to −12 eV, or −17 for Cs 5p, La 5d, Ce 5d and S 3p. A shell may have gaps between its marks, so its centre is a mean and needn't be a level. Weight in a distant band can pull a mark far out, and the centre too.", "The shares of the highest filled and the lowest empty state are means over any states that are degenerate with them. Those within 0.3 eV can differ, since a flatter band nearby can outweigh that state.", "The rest of the states lies in shells that aren't named, such as most elements' outer s, or in no orbital, as between the atoms. Most metals' empty p shells aren't projected on, so their neighbours' counts and shares take in part of that weight.", "The empty d shell of Cs isn't projected on, so the other atoms' shares take in part of that weight.", "The d shells of La and Ce are wide enough to take in part of the neighbours' states, so their weight in the filled states can be too high.", "The f shell of La is empty in the free atom, so its count is mixed in from other states, and its weight in the filled states depends much on the projection.", "These states are calculated without spin–orbit coupling, which would split Ce 4f and Cs 5p.", "The remaining notes are on the crystal's structure and ground state.", "r²SCAN leaves the 4f electron of trivalent Ce at the Fermi level, which can make an insulator a metal. A partly filled 4f shell has several states in r²SCAN, and a calculation can end in one that is up to 0.1 eV per atom above the lowest.", "Beside the open 4f shell of trivalent Ce, Eu or Yb, the gap in r²SCAN+rVV10 usually opens at the 4f levels, and was 4 to 8 times too narrow in our tests on five oxides.", "r²SCAN+rVV10 can choose the wrong magnetic order, or give one to a crystal that really has none."], "caution": "The crystal's structure or ground state is in some doubt; see the notes after the results.", "structure": {"cell": {"a": 8.595, "c": 24.093}, "sites": [["Cs", "3a", 0, 0, 0], ["Cs", "9e", 0.5, 0, 0], ["La", "9d", 0.5, 0, 0.5], ["Ce", "3b", 0, 0, 0.5], ["S", "6c", 0, 0, 0.2299], ["S", "18h", 0.1654, 0.8346, 0.5629]], "relaxed_in": "r²SCAN+rVV10", "starting_structure": "a calculated one from the Alexandria database"}, "values": {"filled_shells": {"Cs 5p": {"electrons_per_atom": 6.0, "centre_eV": -9.54, "lower_mark_eV": -10.0, "upper_mark_eV": -9.3}, "La 5d": {"electrons_per_atom": 1.7, "centre_eV": null, "lower_mark_eV": null, "upper_mark_eV": -2.6}, "La 4f": {"electrons_per_atom": 0.2, "centre_eV": -2.42, "lower_mark_eV": -3.2, "upper_mark_eV": -2.1}, "Ce 5d": {"electrons_per_atom": 1.7, "centre_eV": null, "lower_mark_eV": null, "upper_mark_eV": -2.6}, "Ce 4f": {"electrons_per_atom": 1.2, "centre_eV": -0.27, "lower_mark_eV": -2.4, "upper_mark_eV": 0.0}, "S 3p": {"electrons_per_atom": 4.9, "centre_eV": -2.88, "lower_mark_eV": -3.7, "upper_mark_eV": -2.2}}, "shares_within_0.3_eV_of_the_valence_band_top_percent": {"Ce 4f": 99}, "shares_within_0.3_eV_of_the_conduction_band_bottom_percent": {"Ce 4f": 45, "La 5d": 27, "Ce 5d": 7, "S 3p": 3, "La 4f": 1, "the rest": 16}, "shares_of_the_highest_filled_state_percent": {"Ce 4f": 100}, "shares_of_the_lowest_empty_state_percent": {"La 5d": 47, "Ce 5d": 16, "S 3p": 5, "the rest": 32}, "other_spins_edge_below_the_valence_band_top_eV": 2.0, "other_spins_edge_above_the_conduction_band_bottom_eV": 0.03, "top_and_bottom_have_opposite_spins": false}, "ground_state": {"method": "r²SCAN+rVV10", "program": "our DFT code", "energy_above_hull_meV_per_atom": 2, "magnetic_order": "ferromagnetic", "kind_of_order_is_decided_in_this_method": false}, "notes_on_the_results": {"notes": ["Part of La 5d lies far down, among the s bands, which pull its lower mark down to −12.4 eV, and can pull its centre too, which comes out at −4.18 eV, so neither is given as a value.", "Part of Ce 5d lies far down, among the s bands, which pull its lower mark down to −12.4 eV, and can pull its centre too, which comes out at −4.18 eV, so neither is given as a value.", "The highest energy at which Cs 5p holds most of the states is −9.24 eV, and the next band begins 5.05 eV above that.", "The remaining notes are on the crystal's structure and ground state.", "The magnetic order is undecided, since the lowest states are too close to rank with confidence. The spins lie 8.6 Å or more apart and hardly couple, so they would be paramagnetic at all but the lowest temperatures."]}, "run_times": {"this_property": ["Our DFT code, r²SCAN+rVV10 single point with density of states (16 atoms, 4×4×4 k-mesh, 8×8×8 k-mesh for the density of states, spin-polarised): 51 s on 16 vCPUs (AMD EPYC)."]}}